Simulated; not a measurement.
{"formula": "Sc2PtSi", "space_group": "Amm2", "property": "electric field gradients and quadrupole couplings", "method": {"name": "r²SCAN", "program": "dft", "known_error": "These runs use's own PAW data, which differ from the ground state's."}, "notes": ["The gradients are for atoms at rest. Vzz is the tensor's principal value of largest size. A coupling is the size of eQVzz/h, for the isotope's tabulated quadrupole moment Q (Stone, IAEA, INDC(NDS)-0833, 2021). A site's number counts its element's sites in the structure's order.", "Spin–orbit coupling is left out, which can move the gradients at and beside Pt. In our tests it moved some heavy elements' by next to nothing, and Bi's in Bi₂Se₃ by over half.", "We haven't compared a gradient at Pt with measurement, so the known error doesn't cover it."], "caution": "Some of these results are doubtful; see the notes after them.", "values": {"sites": {"Sc1": {"Vzz_1e21_V_per_m2": -1.88, "asymmetry": 0.46, "isotope": "45Sc", "quadrupole_coupling_size_MHz": 10.0, "highest_NQR_line_MHz": 2.1}, "Sc2": {"Vzz_1e21_V_per_m2": -1.33, "asymmetry": 0.62, "isotope": "45Sc", "quadrupole_coupling_size_MHz": 7.06, "highest_NQR_line_MHz": 1.45}, "Pt": {"Vzz_1e21_V_per_m2": 32.8, "asymmetry": 0.02, "Vzz_axis": "along b"}, "Si": {"Vzz_1e21_V_per_m2": 2.14, "asymmetry": 0.35}}}, "structure": {"cell": {"a": 4.117, "b": 3.558, "c": 10.15}, "sites": [["Sc", "2a", 0, 0, 0], ["Sc", "2b", 0.5, 0, 0.2893], ["Pt", "2a", 0, 0, 0.723], ["Si", "2b", 0.5, 0, 0.5676]], "relaxed_in": "r²SCAN", "starting_structure": "a calculated one from the Alexandria database"}, "ground_state": {"method": "r²SCAN", "program": "dft", "energy_above_hull_meV_per_atom": 12, "magnetic_order": "none"}, "notes_on_the_results": {"notes": ["By Löwdin's projections in the DFT code, Pt's d orbitals hold 8.99 electrons, and dxy + dx²−y² − (dxz + dyz)/2 − dz² is −0.07, with z along the axis of Vzz. These counts move charge from anions to cations, so they compare only between sites with like neighbours, and to about 0.03 electron. A positive imbalance makes Vzz more positive, but uneven p orbitals, which aren't counted, often outweigh it.", "The gradient at Pt is what is left of large parts that cancel.", "At Sc1, Sc2 and Si, a coarser mesh of k-points may change the gradient by up to a quarter, or by 0.04 × 10²¹ V/m² where it is small."]}, "run_times": {"this_property": ["r²SCAN single point with electric field gradients (4 atoms, 13,794 k-points): 85 s on 4 vCPUs (AMD EPYC).", "r²SCAN single point with electric field gradients on a coarser k-mesh as a check (4 atoms, 5,400 k-points): 69 s on 4 vCPUs (Intel Xeon).", "r²SCAN single point (4 atoms, 3,000 k-points): 36 s on 4 vCPUs (AMD EPYC).", "Together these used 13 vCPU-minutes."]}}